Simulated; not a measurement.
{"formula": "Cs4GeSiS6", "space_group": "Cm", "property": "effective masses", "method": {"name": "r²SCAN+rVV10 without spin–orbit coupling or phonons, as the bare bands' conductivity masses, averaged over each edge's carriers at 300 K", "program": "The DFT code and BoltzTraP2 26.3.1", "known_error": "We have no test on bands as narrow as its holes', whose masses depend strongly on the functional, and whose real carriers often hop as small polarons, while in our tests the electrons' masses of 12 semiconductors were 8% off HSE06's."}, "notes": ["A carrier's mass is the harmonic mean over directions.", "The distance to the next band is the least at one k-point, among the states within 0.1 eV of the edge.", "Coordinates of k are in the reciprocal axes of the conventional cell.", "The remaining notes are on the crystal's structure and ground state.", "The gap in r²SCAN+rVV10 is typically 20 to 30% too narrow, by our tests."], "values": {"electron_mass_mₑ": 2.4, "electron_masses_by_direction_mₑ": {"at 21° from [101]": 1.3, "along b": 2.6, "along [10−1]": 8.2}, "electron_density_of_states_mass_mₑ": 3.1, "effective_density_of_conduction_states_at_300_K_per_cm3": 1.4e+20, "conduction_bottom_at": "zone-boundary point k = (1, 0, −0.5)", "distance_to_the_next_conduction_band_eV": 0.67, "hole_mass_mₑ": 7.3, "hole_masses_by_direction_mₑ": {"at 3° from a": 4.6, "along b": 7.7, "at 3° from the normal to the ab plane": 15}, "hole_density_of_states_mass_mₑ": 8.0, "effective_density_of_valence_states_at_300_K_per_cm3": 5.7e+20, "valence_top_at": "Γ", "distance_to_the_next_valence_band_eV": 0.0}, "structure": {"cell": {"a": 13.625, "b": 7.14, "c": 9.872, "beta": 124.65}, "sites": [["Cs", "2a", 0, 0, 0], ["Cs", "2a", 0.1582, 0, 0.7144], ["Cs", "2a", 0.3754, 0, 0.5399], ["Cs", "2a", 0.7778, 0, 0.1707], ["Ge", "2a", 0.6909, 0, 0.536], ["Si", "2a", 0.4634, 0, 0.1798], ["S", "2a", 0.2945, 0, 0.1338], ["S", "2a", 0.4687, 0, 0.9739], ["S", "2a", 0.6854, 0, 0.7499], ["S", "2a", 0.8651, 0, 0.5794], ["S", "4b", 0.0721, 0.2699, 0.3511]], "relaxed_in": "r²SCAN+rVV10", "starting_structure": "a calculated one from the Open Quantum Materials Database"}, "ground_state": {"method": "r²SCAN+rVV10", "program": "dft", "energy_above_hull_meV_per_atom": 1, "magnetic_order": "none"}, "notes_on_the_results": {"notes": ["The remaining notes are on the crystal's structure and ground state.", "The crystal's relaxation began in space group P1 with 12 atoms in the primitive cell, and ended within 0.03 Å of the higher symmetry of space group Cm."]}, "run_times": {"this_property": ["r²SCAN+rVV10 single point with band energies, 5 runs (12 atoms, 36 k-points): from 9 s (bands at 74 k-points) to 28 s (bands at 320 k-points) on 16 vCPUs (AMD EPYC), summing to 93 s.", "BoltzTraP2, band interpolation and Boltzmann transport (12 atoms, 6 bands, 594 irreducible k-points): 6 s on 4 vCPUs (Intel Xeon).", "Together these used 25 vCPU-minutes."]}}